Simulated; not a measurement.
{"formula": "Sc2MnGe2", "space_group": "P4/mbm", "property": "optical response and colour of a metal", "method": {"name": "r²SCAN", "program": "dft", "known_error": "In our tests on 21 metals, its reflectance near 633 nm missed the measured one by 4 percentage points in the median, but by 19 to 28 in copper, TiN and AuAl₂, and in an earlier test by 38 in VN."}, "notes": ["The spectrum is that of independent particles, without local fields or spin–orbit coupling. The free electrons' damping isn't calculated, but taken as 0.1 eV. The transitions between bands are smeared by 0.1 eV, and their lifetimes, which would smooth peaks and dips, are left out.", "A reflectance is a flat surface's at normal incidence, and the colour is that of its mirror reflection in daylight. They and ε are means over polarisations. The film is free-standing and has that mean ε, and the sunlight is AM1.5G. The sphere is far smaller than the wavelength, and a value for a range is a mean over photon energy.", "These are the figures of the magnetic order that is given, and can change much with that order. The plasma energy and colour can be far off if the moments are false.", "The lowest plasmon is taken as the first energy at which ε₁ rises through zero with an ε₂ under 2, or under 5 if that zero is sharp. The strongest peak of energy loss can lie far higher. Over 8 eV ε₁ often grazes zero, so the plasmon can be many eV wide, and another zero could have counted. Its energy hasn't been tested against measurement.", "The remaining notes are on the crystal's structure and ground state.", "r²SCAN can give a metal moments that are too large, or that the real one lacks, and can choose the wrong order."], "values": {"unscreened_plasma_energy_of_free_electrons_eV": 2.88, "least_unscreened_plasma_energy_over_polarisations_eV": 2.6, "polarisation_of_plasmon_and_onset": "across c", "lowest_plasmon_eV": 16.31, "interband_onset_eV": null, "reflectance_percent": {"450 nm": 42, "550 nm": 41, "633 nm": 42, "650 nm": 43}, "permittivity_at_633_nm": {"ε1": 4.4, "ε2": 13}, "interband_ε2": {"0.5 eV": 45, "0.75 eV": 31, "1 eV": 24, "1.25 eV": 23, "1.5 eV": 16, "2 eV": 12, "3 eV": 12, "5 eV": 12}, "colour_CIELAB": {"L*": 71, "a*": 0, "b*": 0, "C*": 0}, "sunlight_absorbed_by_an_opaque_piece_percent": 51, "daylight_through_a_10_nm_film_percent": 33, "width_of_hyperbolic_range_eV": 0.0, "absorption_of_a_small_sphere_in_water_um2_per_um3": {"400 to 700 nm": 15, "700 to 1350 nm": 7.1}, "mean_interband_ε2_from_800_to_2500_nm": 26}, "structure": {"cell": {"a": 6.706, "c": 4.038}, "sites": [["Sc", "4g", 0.1718, 0.6718, 0], ["Mn", "2b", 0, 0, 0.5], ["Ge", "4h", 0.3654, 0.8654, 0.5]], "relaxed_in": "r²SCAN", "starting_structure": "a calculated one from the Alexandria database"}, "ground_state": {"method": "r²SCAN", "program": "dft", "energy_above_hull_meV_per_atom": 25, "magnetic_order": "antiferromagnetic"}, "notes_on_the_results": {"notes": ["The free electrons' plasma energy is 2.88 eV (3.0 across c and 2.6 along c). The plasmon is given for light polarised across c, where the crystal conducts best. That polarisation's ε₁ first rises through zero at 1.13 eV, but with an ε₂ of 25 that is too damped to count as a plasmon. The lowest zero that is sharp, or has little loss, is the plasmon at 16.31 eV.", "For light polarised across c, the ε₂ of the transitions between bands is already over 1 at 0.3 eV, the lowest energy that is looked at, so no onset is given. A clear window, in which it stays under 1 just above the plasmon, is looked for only where the plasmon lies under 5 eV.", "The absorption of a small sphere of it in water has no strong, clear peak between 0.5 and 5 eV, but rises to 40 μm² per μm³ by 5 eV. The sphere's plasmon needs ε₁ near −3.5 and a small ε₂.", "From 0.61 eV to 1.13 eV, ε₁ is negative for one polarisation and positive for another, and that is the widest of several such stretches. But to count as hyperbolic it has to be larger in size than ε₂ in both, and no such range is 0.05 eV wide. Within that stretch it comes nearest at 1.03 eV, where ε is −4.5 + 26i across c and 3.1 + 17i along c."]}, "run_times": {"this_property": ["r²SCAN single point with independent-particle optics (10 atoms, 504 k-points, 252-point k-mesh for the optics, 150 bands, k·p interpolation between the k-points, spin-polarised): 53 s on 16 vCPUs (AMD EPYC)."]}}